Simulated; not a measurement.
{"formula": "Rb2AgCrS4", "space_group": "Fddd", "property": "altermagnetism and spin splitting", "method": {"name": "r²SCAN+rVV10", "program": "dft", "known_error": "Its classing of a given order agreed with a second analysis for all 137 antiferromagnets in our tests, so it is as sure as the calculated order and structure."}, "notes": ["These values belong to the calculated collinear order, which may well not be the real one, and another order would have others.", "The remaining notes are on the crystal's structure and ground state.", "r²SCAN+rVV10 can choose the wrong magnetic order, or give one to a crystal that really has none."], "caution": "The crystal's structure or ground state is in some doubt; see the notes after the results.", "structure": {"origin_choice": 2, "cell": {"a": 5.888, "b": 13.019, "c": 22.726}, "sites": [["Rb", "16g", 0.125, 0.125, 0.4441], ["Ag", "8a", 0.125, 0.125, 0.125], ["Cr", "8b", 0.125, 0.125, 0.625], ["S", "32h", 0.077, 0.2772, 0.9301]], "relaxed_in": "r²SCAN+rVV10", "starting_structure": "a calculated one, made by putting other elements into a structure from the Materials Project or the Crystallography Open Database and relaxing it with the learned potential PET-OMat"}, "values": {"is_altermagnet": false, "largest_spin_moment_within_a_sphere_μB": 1.08}, "ground_state": {"method": "r²SCAN+rVV10", "program": "dft", "energy_above_hull_meV_per_atom": 70, "magnetic_order": "antiferromagnetic", "kind_of_order_is_decided_in_this_method": false}, "notes_on_the_results": {"notes": ["In the calculated order, spins are parallel out to 5.89 Å, and opposed in half of the Cr–Cr pairs at 6.71 Å and in all at 7.14 Å. The real crystal's pattern can be another.", "It isn't an altermagnet, since a translation takes one spin's atoms to the other's, which makes the two spins' bands the same at every k-point. None of the orders that were searched is one.", "The remaining notes are on the crystal's structure and ground state.", "The magnetic order is undecided, since the lowest states are too close to rank with confidence.", "Calculated moments can open a gap as narrow as this crystal's in one that is really a metal, as r²SCAN's do in TaSe₂, though a real gap may also be wider."]}}